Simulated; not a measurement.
{"formula": "Y2CrPt9", "space_group": "P4/mmm", "property": "magnetic ground state among collinear orders", "method": {"name": "r²SCAN", "program": "dft", "known_error": "On metals of V to Ni other than oxides and halides in our tests, it told rightly whether a magnet has a net moment or is an antiferromagnet in 82 of 96, made strong magnets' net moments 14% too large on average, and gave moments to 13 of 22 that have no magnetic order. Its competing phases and elements may have used any of our builds. Put on one zero, their energies agreed within 0.13 meV per atom in nine of ten, but about one magnetic run in fifty ended in another state."}, "notes": ["The moments are spins alone, and a site's is that within a sphere whose radius is about 0.4 of its atom's shortest bond.", "A label such as Pt4 counts that element's sites, in the structure's order.", "The values with spin–orbit coupling rest on a further run, with no atom moved and the spins started along c. All the others leave it out.", "r²SCAN puts the magnetic metals Cr, Fe and Co too low in energy beside many of their compounds, so one that has been made can seem unstable, most of all where that element is among its competing phases.", "Plain r²SCAN's moments in the antiferromagnetic metals that we tested were about right where the measured ones are large, but 1 to 2 μB too high where those are about 2 μB or less. Plain r²SCAN also gives moments, small or large, to many metals that have no magnetic order."], "caution": "Some of these results are doubtful; see the notes after them.", "structure": {"cell": {"a": 4.045, "c": 12.062}, "sites": [["Y", "2g", 0, 0, 0.3286], ["Cr", "1a", 0, 0, 0], ["Pt", "1c", 0.5, 0.5, 0], ["Pt", "2e", 0, 0.5, 0.5], ["Pt", "2h", 0.5, 0.5, 0.3271], ["Pt", "4i", 0, 0.5, 0.1533]], "relaxed_in": "r²SCAN", "starting_structure": "a calculated one from the Alexandria database"}, "values": {"magnetic_order": "antiferromagnetic", "kind_of_order_is_decided_in_this_method": true, "net_moment_μB_per_formula_unit": 0.0, "site_moments_μB": {"Cr": [3.19, -3.19], "Pt4": [0.04, -0.04, 0.0]}, "with_spin_orbit": {"sizes_of_spin_moments_μB": {"Cr": 3.17}}, "without_it_on_the_same_k_points": {"sizes_of_spin_moments_μB": {"Cr": 3.19}}, "list_of_orders": [{"order": "spins opposed in none of the Cr–Cr pairs at 4.04 Å and all at 12.11 Å", "energy_meV_per_magnetic_atom": -13.2}, {"order": "the ground state's order (spins opposed in half of the Cr–Cr pairs at 4.04 Å and none at 12.11 Å)", "energy_meV_per_magnetic_atom": -5.0}, {"order": "spins opposed in half of the Cr–Cr pairs at 4.04 Å and all at 12.11 Å", "energy_meV_per_magnetic_atom": -3.2}, {"order": "parallel spins", "energy_meV_per_magnetic_atom": 0}, {"order": "spins opposed in all of the Cr–Cr pairs at 4.04 Å and none at 12.11 Å", "energy_meV_per_magnetic_atom": 41}]}, "ground_state": {"method": "r²SCAN", "program": "dft", "energy_above_hull_meV_per_atom": 30}, "notes_on_the_results": {"notes": ["By their coarse meshes of k-points, the list's energies can be several meV off.", "Spins are opposed in half of the Cr–Cr pairs at 4.04 Å and in all at 5.72 Å. The spins form alternating (100) layers, 4.0 Å apart.", "This is the lowest state found from six collinear starts. The list's distances and energies, per Cr, are from rougher runs with fewer k-points, on the structure relaxed from parallel spins. With the two compared states relaxed and with the full k-points, this state lies 10.3 meV per Cr below parallel spins. The order that is lowest in the list ends 3.6 meV per Cr above this one. The list leaves out further states, from +50 up."]}}